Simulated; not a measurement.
{"step": "Al(CH3)2Cl* → Al(CH3)2* + Cl*", "covered_by": "Cl*, 12 in the cell, or 8.2 a nm²", "face": "θ-CuAl₂(001)", "about": "Part of a network of reactions for the thermal atomic layer deposition of CuAl2 on itself. The slab was cut from the crystal at rev-vdW-DF2's lattice (a = 6.044, c = 4.870 Å), and is 7.1 Å thick, with its lowest 55% of atoms held and Al outermost. In rev-vdW-DF2 it had the lowest surface energy of 29 endings of 9 low-index faces that aren't polar, each in its smallest cell, at chemical potentials midway between those of the film's equilibria with its two neighbouring solids. In rev-vdW-DF2's tests of this slab with Cl, CO and an adatom, a finer k-mesh than the energies' moved an energy of adsorption by up to 0.07 eV (5.8%), a wider cell (where the site was the same) by 0.02 eV (1.8%), and more held layers by 0.10 eV (8.0%), where the percentages are of those energies' mean size. The film is taken to be this form of the crystal, though it may grow in another, or be amorphous.", "method": "Plane-wave PAW DFT in our DFT code. rev-vdW-DF2 made the structures and vibrations, from starts that learned potentials proposed, and r²SCAN+rVV10, optB88-vdW and RPBE are single points on those structures. optB88-vdW is close kin to rev-vdW-DF2, so their agreement shows little. RPBE has no dispersion, so it binds large fragments too weakly, to the slab and to each other. A star marks what is adsorbed. Energies are electronic, with no zero-point energy unless they say so. PET-MAD ran with D3 dispersion. The slab is Al64Cu24, with its lowest 48 atoms held, in a cell of 1.46 nm² by 25 Å, with a dipole correction. Its k-mesh is 3×3 for structures and 3×3 for energies, which are extrapolated from a Gaussian smearing of 0.2 eV. Each energy had a search for lower electronic states. rev-vdW-DF2's also tested for a magnet, and the other methods have spin only where it found one. In a bond or a structure the slab's atoms are marked (s) and the layer's (l), and z is from the slab's highest atom under the layer alone. Atoms count as bonded within 1.22 times the sum of their covalent radii plus 0.1 Å, and hollows of different stacking aren't told apart. Wavenumbers are with the slab held still, so by the reduced mass the stretch of a bond to one of its atoms is too low, by up to about half where that atom is much the lighter. The layer is held still too, so the stretch of a heavy atom's bond to one of its light atoms can be several times too low. The layer's copies are spectators, and whatever the equation names is added to them. Every structure has that same count, which stay whole on the slab but are arranged anew, and its energy is taken against the layer alone, as its own search arranged it, which needn't be the lowest way. What is added can squeeze the spectators into the rest of a small cell, which can cost more than on a wide face at this coverage. Only a metal atom that is added, bare or in a complex, may bond to spectators, and not if one of its ligands is their like. Any other bond to one counts as another species, and so as another step. Whether such a layer would form, or last at a process's temperature, isn't tested here. Each reactant and product is at its lowest found, in a cell of its own with the whole layer. But Al(CH3)2Cl* was sought by landing the free molecule, so a lower form may lie behind a barrier. A path may pass through such a form, and the values still count from the given one.", "the_layer_alone_in_rev-vdW-DF2": {"copies_by_their_bonds": {"Cl to 2 Al": 8, "Cl to 1 Al": 4}, "it_rebuilds_the_face": "It moves atoms of the slab by up to about 0.8 Å."}, "search": "The learned potential PET-MAD began 36 scans and 80 guesses with the bonds half made, tried tops in 96 further arrangements of the spectators, and refined the lowest. DFT tried 1 of its lowest paths, and a lower one may exist. Moves between sites, of the spectators too, are taken to be faster than the step.", "known_errors": ["Against 15 barriers of small molecules on Ru, Rh, Ir and NiAl, derived from measurements (three are those of functionals that match molecular beams, one of them RPBE), the mean absolute error was 0.41 eV (46% of the mean size) in rev-vdW-DF2, 0.50 (55%) in r²SCAN+rVV10, 0.35 (39%) in optB88-vdW and 0.16 (18%) in RPBE. On average rev-vdW-DF2 put the 7 from the gas 0.56 eV (77%) too low, the 5 splittings on the surface 0.29 eV (31%) too low and the 3 recombinations 0.28 eV (22%) too high. In rev-vdW-DF2, 29 differences between them of over 0.2 eV (0.87 on average) were 58% off, and 86% had the right sign. So rev-vdW-DF2 missed our pass mark (0.2 eV and 25%, with differences under 50% off and 85% right in sign). RPBE met it. Trends between faces are barely tested. No measured case had a halogen, a precursor or a large ligand, or was on Mo or a silicide.", "In all 26 whole reactions that were checked against tabulated enthalpies (of metal halides, carbonyls and RuO₄), all four methods put the way from the gaseous precursor to the film too far uphill, by a mean 1.6 to 1.9 eV a molecule (47% to 57% of the mean size). Their spread doesn't show this error, and how it's shared among the steps is unknown.", "That check is of clean faces. Among spectators only two values were checked, water's binding among O on Ru and CO's barrier to burning among O on Rh (with 0.44 of a layer, against the measured 0.5), and the mean absolute error was 0.18 eV (20% of the mean size) in rev-vdW-DF2, 0.33 (37%) in r²SCAN+rVV10, 0.18 (21%) in optB88-vdW and 0.27 (30%) in RPBE. These are too few for a pass.", "A lower arrangement may exist. A fragment that is no step's reactant has seldom had such a start.", "Of 161 random states and tops on covered faces, a search twice as long from another seed found one lower by over 0.1 eV for 29 (18%), by 1.12 eV at most, and only a higher one for 25. It found one for 1 of the 2 that had none.", "In 14 random cases with no spin in the narrower cells, VASP's r²SCAN+rVV10 gave the saddles' heights over their two ends within 0.008 eV of this program's on average (1.0% of their mean size), and 0.04 eV at worst."], "outcome": "On the lowest proposed path DFT couldn't converge this step's saddle, so the barrier is only an estimate, which may be too high or too low. The top is no stationary point: DFT relaxed it with its reacting coordinates held where PET-MAD's path was highest, and with springs on any other bond within the adsorbate that was about to part. ", "top_above_the_reactants_eV": {"clean": {"rev-vdW-DF2": 0.41, "r²SCAN+rVV10": 0.51, "optB88-vdW": 0.42, "RPBE": 0.37}}, "top_above_the_free_molecule_eV": {"clean": {"rev-vdW-DF2": -0.92, "r²SCAN+rVV10": -0.94, "optB88-vdW": -0.97, "RPBE": -0.2}}, "in_rev-vdW-DF2": {"apart": {"Al(CH3)2Cl*": "it lies clear of the slab", "Cl*": "Cl to 2 Al"}, "at_the_top": {"bonds_to_the_slab_Å": {"Al1–Al(s)": [2.66, 2.68, 2.78, 3.07], "C2–Al(s)": [2.18], "Cl10–Al(s)": [2.3, 2.76]}, "own_bonds_Å": {"Al1–C2": 2.16, "Al1–C6": 1.96}, "bader_charge_e": -1.01, "bader_charges_e": {"Al1": 1.25, "C2": -0.97, "C6": -0.71, "Cl10": -0.79}, "work_function_eV": {"the_layer_alone": 5.41, "with_it": 5.09}, "wavenumbers_cm-1": "76 96 118 121 133 140 162 180 198 222 260 304 409 572 622 636 655 682 1172 1210 1364 1377 1391 1402 2903 2931 2971 2999 3042 3047", "to_the_nearest_spectators_Å": ["H3–Cl(l) 2.70", "H3–Cl(l) 2.77", "Cl10–Cl(l) 3.21"]}}, "notes": ["Al(CH3)2Cl* is bound differently on the clean face (Al to 2 Al; Cl to 1 Al), so the two faces' values are of unlike states.", "In RPBE the reactant lies above the free molecule at this structure, so barriers and rates from that state mean little there."], "doubts": ["Some of these results are doubtful; see the notes after them."], "notes_on_the_results": {"doubts": ["Al(CH3)2Cl*, with the layer, moves an atom of the slab by about 0.99 Å, so it doesn't simply lie on the face as that was cut.", "Cl*, with the layer, moves an atom of the slab by about 1.0 Å, so it doesn't simply lie on the face as that was cut.", "The top, with the layer, moves an atom of the slab by about 0.99 Å, so it doesn't simply lie on the face as that was cut."]}, "run_times": ["a search for a fragment's layers with the learned potential PET-MAD (108 atoms): 1,717 s on 16 vCPUs (AMD EPYC).", "anneals by molecular dynamics, and relaxations with a learned potential, and not DFT (100 atoms): 121 s on one shared H100.", "relaxations with a learned potential, and not DFT (100 atoms): 1 s on one shared H100.", "rev-vdW-DF2 relaxation of a slab in our DFT code, 5 runs (100 atoms): 139 to 326 s each on 16 vCPUs (AMD EPYC, Intel Xeon).", "rev-vdW-DF2 single point on a slab in our DFT code, with a search for lower electronic states, 4 runs (100 to 110 atoms): 91 to 635 s each on 16 vCPUs (AMD EPYC, Intel Xeon).", "a search for a fragment's poses with the learned potential PET-MAD (98 atoms): 1,244 s on 16 vCPUs (AMD EPYC).", "a search for a step's saddles with the learned potential PET-MAD, 2 runs (98 to 110 atoms): 1,523 to 1,602 s each on 16 vCPUs (AMD EPYC).", "a search for a fragment's poses among spectators with the learned potential PET-MAD (110 atoms): 692 s on 16 vCPUs (AMD EPYC).", "rev-vdW-DF2 search for a saddle and its ends in our DFT code, with the learned potential PET-MAD choosing the steps (110 atoms): 1,115 s on 16 vCPUs (Intel Xeon).", "r²SCAN+rVV10 single point on a slab in our DFT code, with a search for lower electronic states, 2 runs (100 to 110 atoms): 283 to 444 s each on 16 vCPUs (Intel Xeon).", "optB88-vdW single point on a slab in our DFT code, with a search for lower electronic states, 2 runs (100 to 110 atoms): 49 to 155 s each on 16 vCPUs (AMD EPYC, Intel Xeon).", "RPBE single point on a slab in our DFT code, with a search for lower electronic states, 2 runs (100 to 110 atoms): 34 to 55 s each on 16 vCPUs (AMD EPYC).", "rev-vdW-DF2 force constants of an adsorbate by finite differences in our DFT code, 2 runs (110 atoms): 756 to 961 s each on 16 vCPUs (AMD EPYC)."]}